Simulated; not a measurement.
{"material": "amorphous SiO₂/largely crystalline HfO₂ with an oxide layer of 50% Nb and 50% Tm, at 10.9×10¹⁴ cations/cm²", "family": "thinner and thicker dipole layers between amorphous silica and largely crystalline hafnia", "design": {"dopant": "Nb", "codopant": "Tm", "share": 50, "cations": 12}, "added_cations_1e14_per_cm2": {"Nb": 5.44, "Tm": 5.44}, "method": "Learned potentials made this structure. NEP89 quenched the two films, and PET-MAD relaxed them, and then, with every mass set to 25 u, melted the middle of the stack at 5000 K, held it at 3200 K for 4.5 ps, cooled it to 1400 K in 9 ps and then to 100 K, and relaxed it. r²SCAN in our DFT code at 500 eV (PAW, Γ point, dipole correction) then relaxed it for up to 12 steps, towards 0.12 eV/Å. Atoms tagged 0 stayed where the potentials put them, and those tagged 2 moved as one body. The undoped stacks' and crystalline oxides' values were calculated beforehand in our DFT code, with the same PAW files. A threshold shift is the vacuum step of a blank, which is the same stack with a layer of HfO₂, less this stack's. The learned potential is poor for open 4f shells, so it melted Lu in place of Tm, and only the DFT relaxation tells the two apart. There Tm is trivalent, with its 4f electrons held in the core, so their levels are left out of the gap. The blank's layer has as many cations as this one. What HSE06 adds to the blank is taken from a blank with eight. No cell was tested for whether bonds still join the silica to the hafnia.", "check_against_measurements": "At this dose the method failed its check. With La, Al and Y, mean shifts from the blank were 0.37 V off, where predicting no shift gives 0.29, though the three came out in the measured order. From the stack with no layer, which wasn't the check's zero, they were 0.20 V off. The measured values were interpolated or scaled from other doses, and the other elements and quantities are unchecked at this one. No measured shift was compared for Nb. No measured shift was compared for Tm.", "limits": "There is no silicon channel, gate metal or fixed charge, and the layer was put at the interface by hand. The potentials have no explicit long-range electrostatics. PET-MAD's energies favour large dipoles more than r²SCAN's do, so it probably exaggerates differences between layers. The slab's free faces can set its gap. The melt's height is fixed by an assumed volume for each oxide, which the added thickness mostly repeats.", "note": "This is one small glass. Its step scatters from glass to glass by 0.6 to 1.2 V, depending on the layer, so only the mean of many is a prediction. A state's shares are as our DFT code divides it among the atoms, and another division would give other shares.", "caution": "Some of these results are doubtful; see the notes after them.", "zero_of_the_shifts": "The blank only adds HfO₂ to HfO₂, which should shift nothing, yet its vacuum step lies 0.41 ± 0.05 V from that of the stack with no layer, for an unknown cause. So the zero of these shifts is unsure by about that much, and those from the blank were mostly more negative than the measured ones. This layer's mean shift is negative from the blank and positive from the stack with no layer, so the calculation doesn't show which way it moves a threshold.", "threshold_shift_of_all_cells_V": {"mean": -0.107, "standard_error": 0.078, "cells": 128, "mean_from_the_stack_with_no_layer": 0.303}, "r2SCAN": {"vacuum_step_hafnia_less_silica_eV": -2.024, "slab_gap_eV": 3.053, "highest_filled_state_shares": {"Si": 0.02, "O": 0.96, "Hf": 0.0, "Nb": 0.01, "Tm": 0.01}, "lowest_empty_state_shares": {"Si": 0.01, "O": 0.31, "Hf": 0.02, "Nb": 0.65, "Tm": 0.01}, "threshold_shift_V": 0.419, "largest_force_left_eV_per_angstrom": 0.117, "dopants": {"Nb": {"effective_coordination_number": 4.64, "oxygen_bond_angstrom": 1.912, "share_of_its_oxygens_on_Si": 0.29, "share_of_its_oxygens_on_Hf": 0.46}, "Tm": {"effective_coordination_number": 5.51, "oxygen_bond_angstrom": 2.213, "share_of_its_oxygens_on_Si": 0.33, "share_of_its_oxygens_on_Hf": 0.67}}, "Si_O_Si_bridges": 38, "oxygens_on_one_Si": 20, "O_O_bonds": 0}, "structure_from_the_learned_potentials": {"cell_angstrom": [10.5, 10.5, 31.0], "elements": "Si Si Si O Si O Si O O O O Si Si Si Si O O Si O Si Si O O Si O Si O O Si O O Si O Si O Si Si O Si Si Si O O O O O O O O Si O O O O Si O O O O O O O O O O O O O O O O O O Hf Hf O O O O O O O O O Hf O O O O O O O O Hf O O O Hf O Hf O O Hf O Hf Hf Hf O O O Hf O O Hf Hf O O Hf O O Hf Hf O O O Hf Hf O O Hf Hf O Hf O O O O Hf Hf O O Hf O O Nb Nb O O O O Tm O O O O Nb O O O O Nb Tm O O Tm O Nb O O O Tm O O Tm O O Tm Nb O O", "tags": "101111000111011101011101101001101000010001110000010101001001000001010111211112112111222122212111221211221122222222112222112121111211212112121221111111111111111111111111111111111111", "positions_angstrom": [[1.986, 8.685, 15.694], [4.583, 10.281, 6.203], [4.506, 6.251, 10.655], [0.968, 9.331, 9.355], [8.055, 2.177, 13.933], [8.173, 3.956, 10.18], [7.96, 3.932, 8.588], [3.571, 0.845, 5.445], [2.392, 4.998, 7.707], [0.87, 1.331, 10.287], [5.745, 6.832, 9.747], [5.104, 5.612, 17.186], [2.43, 1.911, 5.962], [1.673, 10.422, 10.34], [4.39, 3.166, 10.472], [3.153, 0.433, 9.863], [4.439, 0.126, 7.806], [1.34, 2.583, 11.192], [9.932, 1.533, 7.461], [9.066, 4.016, 11.505], [8.74, 10.023, 10.955], [4.29, 7.036, 12.01], [4.771, 2.489, 8.984], [10.258, 9.136, 17.877], [4.896, 4.644, 10.777], [3.667, 1.329, 8.607], [3.166, 6.336, 9.754], [2.744, 3.464, 5.534], [8.448, 7.494, 6.76], [7.105, 3.54, 19.938], [1.801, 9.954, 11.886], [3.612, 7.319, 6.49], [1.316, 7.282, 12.374], [7.721, 10.218, 6.021], [0.664, 5.128, 5.841], [2.115, 6.365, 8.538], [6.062, 6.389, 8.228], [8.331, 3.082, 12.615], [2.249, 4.91, 6.082], [8.604, 1.15, 8.315], [9.87, 1.815, 5.857], [2.76, 3.166, 10.661], [9.3, 8.566, 10.458], [5.343, 7.069, 16.434], [9.361, 3.34, 5.52], [0.924, 1.578, 5.392], [7.606, 2.42, 8.13], [9.434, 7.773, 8.037], [8.337, 8.736, 5.719], [10.368, 8.094, 9.309], [4.711, 6.505, 7.368], [5.118, 2.112, 11.488], [7.852, 10.403, 7.634], [8.937, 9.701, 17.078], [9.651, 4.77, 6.263], [9.295, 4.494, 7.836], [0.718, 6.695, 9.332], [6.132, 10.405, 5.676], [3.072, 6.178, 5.434], [9.267, 5.498, 12.086], [4.128, 8.732, 5.904], [7.008, 7.414, 7.453], [8.808, 6.131, 5.929], [6.715, 4.896, 8.218], [2.352, 7.602, 7.499], [10.211, 6.321, 14.724], [8.712, 0.802, 5.278], [6.988, 6.937, 20.116], [2.51, 1.845, 7.589], [8.886, 0.707, 9.831], [1.659, 4.625, 13.368], [0.102, 3.603, 11.13], [8.61, 1.685, 25.649], [8.441, 6.901, 21.54], [8.436, 10.343, 21.608], [9.596, 8.68, 21.996], [1.208, 9.182, 14.361], [8.58, 3.436, 23.694], [1.467, 7.024, 20.54], [9.799, 5.202, 22.079], [0.925, 8.671, 25.722], [4.476, 5.146, 22.008], [9.705, 3.503, 20.034], [1.958, 5.064, 21.924], [4.734, 5.173, 24.178], [8.613, 8.677, 25.658], [8.577, 10.424, 23.702], [1.528, 2.022, 12.718], [5.854, 3.426, 23.882], [3.364, 1.678, 25.661], [8.583, 6.935, 23.693], [1.793, 3.518, 20.034], [0.61, 6.93, 23.893], [3.108, 3.383, 21.592], [4.923, 4.302, 16.21], [4.496, 6.922, 20.169], [3.366, 8.668, 25.649], [7.324, 6.926, 25.275], [7.273, 2.84, 15.171], [9.99, 5.181, 24.18], [8.625, 1.824, 17.538], [3.771, 5.611, 18.067], [7.318, 3.431, 25.275], [3.331, 6.907, 23.701], [5.71, 8.553, 20.22], [3.378, 0.165, 21.533], [9.99, 8.676, 24.192], [3.324, 10.43, 23.704], [3.325, 3.418, 23.695], [3.364, 5.164, 25.655], [9.99, 1.679, 24.187], [0.923, 1.679, 25.717], [0.92, 5.179, 25.713], [7.321, 10.428, 25.283], [3.114, 6.787, 21.623], [1.959, 7.136, 16.002], [0.602, 3.429, 23.896], [2.075, 10.424, 25.292], [6.174, 8.674, 25.706], [0.603, 10.426, 23.909], [8.393, 3.392, 21.597], [0.424, 5.947, 16.599], [6.169, 5.177, 25.704], [3.553, 8.998, 15.257], [8.61, 5.185, 25.645], [5.508, 2.407, 16.044], [5.794, 5.226, 20.333], [7.029, 8.867, 21.701], [9.716, 1.536, 21.938], [2.073, 6.921, 25.285], [5.888, 1.827, 20.156], [4.96, 10.491, 20.244], [4.733, 1.678, 24.184], [9.392, 6.152, 19.874], [6.171, 1.684, 25.708], [7.226, 5.149, 21.828], [4.019, 8.706, 21.93], [4.742, 8.672, 24.182], [0.546, 0.417, 13.542], [5.849, 10.428, 23.898], [4.544, 1.748, 22.013], [2.074, 3.425, 25.283], [5.856, 6.923, 23.884], [1.995, 1.632, 21.806], [5.871, 0.525, 12.182], [0.619, 5.31, 20.391], [4.402, 2.082, 14.536], [6.359, 5.286, 18.193], [1.533, 4.066, 16.167], [2.467, 0.48, 19.616], [0.524, 1.65, 20.159], [3.546, 1.95, 17.225], [4.626, 9.918, 12.737], [6.214, 8.962, 18.266], [7.658, 0.245, 19.671], [2.388, 0.62, 17.764], [6.213, 10.445, 16.149], [7.203, 1.674, 21.717], [9.494, 1.629, 14.445], [7.071, 0.934, 13.525], [5.109, 8.974, 16.67], [3.032, 8.438, 12.899], [7.1, 9.994, 11.176], [3.738, 9.621, 17.714], [8.437, 4.663, 18.549], [0.945, 5.241, 18.505], [7.565, 0.364, 17.772], [9.418, 4.526, 16.755], [9.514, 10.463, 12.296], [0.974, 1.884, 17.975], [10.259, 2.577, 16.299], [10.413, 9.999, 19.228], [6.038, 1.68, 18.07], [2.511, 2.996, 14.488], [1.376, 1.345, 15.259], [4.505, 3.42, 20.017], [2.64, 3.903, 18.042], [0.398, 5.91, 13.07], [10.237, 7.554, 17.644], [1.238, 9.56, 16.959]]}, "structure_after_r2SCAN": {"cell_angstrom": [10.5, 10.5, 31.0], "elements": "Si Si Si O Si O Si O O O O Si Si Si Si O O Si O Si Si O O Si O Si O O Si O O Si O Si O Si Si O Si Si Si O O O O O O O O Si O O O O Si O O O O O O O O O O O O O O O O O O Hf Hf O O O O O O O O O Hf O O O O O O O O Hf O O O Hf O Hf O O Hf O Hf Hf Hf O O O Hf O O Hf Hf O O Hf O O Hf Hf O O O Hf Hf O O Hf Hf O Hf O O O O Hf Hf O O Hf O O Nb Nb O O O O Tm O O O O Nb O O O O Nb Tm O O Tm O Nb O O O Tm O O Tm O O Tm Nb O O", "tags": "101111000111011101011101101001101000010001110000010101001001000001010111211112112111222122212111221211221122222222112222112121111211212112121221111111111111111111111111111111111111", "positions_angstrom": [[2.084, 8.646, 15.695], [4.583, 10.281, 6.203], [4.519, 6.226, 10.646], [0.983, 9.318, 9.358], [8.134, 2.104, 13.93], [8.192, 3.943, 10.182], [7.96, 3.932, 8.588], [3.571, 0.845, 5.445], [2.392, 4.998, 7.707], [0.891, 1.308, 10.308], [5.747, 6.83, 9.747], [5.198, 5.549, 17.181], [2.43, 1.911, 5.962], [1.697, 10.402, 10.34], [4.413, 3.15, 10.471], [3.169, 0.426, 9.863], [4.439, 0.126, 7.806], [1.366, 2.567, 11.197], [9.932, 1.533, 7.461], [9.093, 3.984, 11.505], [8.769, 10.032, 10.954], [4.323, 6.974, 12.027], [4.771, 2.489, 8.984], [10.382, 9.096, 17.884], [4.912, 4.628, 10.777], [3.667, 1.329, 8.607], [3.171, 6.331, 9.756], [2.744, 3.464, 5.534], [8.448, 7.494, 6.76], [7.167, 3.484, 19.972], [1.843, 9.928, 11.885], [3.612, 7.319, 6.49], [1.331, 7.249, 12.355], [7.721, 10.218, 6.021], [0.664, 5.128, 5.841], [2.115, 6.365, 8.538], [6.062, 6.389, 8.228], [8.398, 3.014, 12.613], [2.249, 4.91, 6.082], [8.604, 1.15, 8.315], [9.87, 1.815, 5.857], [2.784, 3.153, 10.671], [9.305, 8.569, 10.453], [5.445, 7.018, 16.448], [9.361, 3.34, 5.52], [0.924, 1.578, 5.392], [7.606, 2.42, 8.13], [9.434, 7.773, 8.037], [8.337, 8.736, 5.719], [10.371, 8.089, 9.308], [4.711, 6.505, 7.368], [5.165, 2.109, 11.485], [7.852, 10.403, 7.634], [9.05, 9.673, 17.11], [9.651, 4.77, 6.263], [9.295, 4.494, 7.836], [0.717, 6.687, 9.329], [6.132, 10.405, 5.676], [3.072, 6.178, 5.434], [9.275, 5.456, 12.124], [4.128, 8.732, 5.904], [7.008, 7.414, 7.453], [8.808, 6.131, 5.929], [6.715, 4.896, 8.218], [2.352, 7.602, 7.499], [10.275, 6.316, 14.751], [8.712, 0.802, 5.278], [7.031, 6.882, 20.147], [2.51, 1.845, 7.589], [8.911, 0.71, 9.825], [1.66, 4.598, 13.384], [0.132, 3.59, 11.125], [8.637, 1.623, 25.676], [8.491, 6.846, 21.559], [8.465, 10.292, 21.646], [9.636, 8.627, 22.035], [1.303, 9.149, 14.367], [8.606, 3.374, 23.721], [1.522, 6.959, 20.572], [9.85, 5.142, 22.108], [0.952, 8.609, 25.749], [4.523, 5.078, 22.023], [9.771, 3.444, 20.059], [2.004, 4.995, 21.957], [4.761, 5.111, 24.205], [8.64, 8.615, 25.685], [8.604, 10.362, 23.729], [1.577, 2.01, 12.72], [5.881, 3.364, 23.909], [3.391, 1.616, 25.687], [8.61, 6.873, 23.72], [1.843, 3.46, 20.074], [0.636, 6.868, 23.92], [3.158, 3.314, 21.618], [5.055, 4.25, 16.185], [4.535, 6.856, 20.181], [3.392, 8.606, 25.676], [7.35, 6.864, 25.302], [7.393, 2.777, 15.194], [10.017, 5.119, 24.207], [8.743, 1.808, 17.607], [3.86, 5.534, 18.052], [7.345, 3.369, 25.302], [3.358, 6.845, 23.727], [5.75, 8.488, 20.243], [3.442, 0.112, 21.55], [10.017, 8.614, 24.218], [3.351, 10.368, 23.731], [3.352, 3.356, 23.722], [3.39, 5.102, 25.682], [10.017, 1.617, 24.214], [0.95, 1.617, 25.744], [0.947, 5.117, 25.739], [7.348, 10.366, 25.31], [3.167, 6.724, 21.644], [2.067, 7.093, 15.981], [0.629, 3.367, 23.923], [2.102, 10.362, 25.319], [6.201, 8.612, 25.733], [0.63, 10.364, 23.936], [8.45, 3.328, 21.618], [0.532, 5.9, 16.592], [6.196, 5.115, 25.731], [3.653, 8.979, 15.294], [8.637, 5.123, 25.672], [5.607, 2.342, 16.032], [5.857, 5.169, 20.349], [7.068, 8.817, 21.72], [9.759, 1.483, 21.96], [2.1, 6.859, 25.312], [5.95, 1.781, 20.16], [5.043, 10.436, 20.281], [4.76, 1.616, 24.211], [9.443, 6.096, 19.906], [6.198, 1.622, 25.734], [7.276, 5.089, 21.849], [4.078, 8.641, 21.956], [4.768, 8.61, 24.209], [0.623, 0.378, 13.525], [5.876, 10.366, 23.925], [4.589, 1.695, 22.038], [2.101, 3.363, 25.31], [5.882, 6.861, 23.911], [2.043, 1.556, 21.828], [5.902, 0.516, 12.196], [0.681, 5.24, 20.417], [4.522, 2.025, 14.513], [6.437, 5.23, 18.212], [1.63, 4.033, 16.179], [2.59, 0.477, 19.622], [0.587, 1.577, 20.152], [3.651, 1.913, 17.197], [4.669, 9.877, 12.716], [6.289, 8.907, 18.299], [7.766, 0.196, 19.693], [2.512, 0.573, 17.765], [6.331, 10.4, 16.186], [7.237, 1.618, 21.742], [9.572, 1.555, 14.449], [7.122, 0.881, 13.544], [5.222, 8.923, 16.684], [3.075, 8.396, 12.896], [7.131, 10.009, 11.182], [3.845, 9.596, 17.734], [8.525, 4.592, 18.547], [1.01, 5.19, 18.528], [7.678, 0.336, 17.799], [9.522, 4.489, 16.752], [9.575, 10.455, 12.281], [1.091, 1.853, 17.978], [10.352, 2.531, 16.294], [10.559, 9.961, 19.233], [6.142, 1.645, 18.083], [2.612, 2.975, 14.476], [1.479, 1.317, 15.234], [4.549, 3.35, 20.023], [2.707, 3.826, 18.076], [0.412, 5.891, 13.079], [10.361, 7.516, 17.65], [1.342, 9.525, 16.954]]}, "notes_on_the_results": {"known_limit": "Where our DFT code holds a lanthanide's 4f shell in the core, it uses pslibrary's PAW files with an added f projector. That projector was set by agreement with VASP, so a repeat in VASP isn't wholly independent. "}, "run_times": ["melt and quench of 2 cells with the learned potential PET-MAD, 64 runs (180 atoms): 2,581 to 5,042 s each on 4 vCPUs (AMD EPYC, Intel Xeon).", "r²SCAN relaxation in our DFT code, 128 runs (180 atoms): 157 to 736 s each on 16 vCPUs (AMD EPYC, Intel Xeon).", "HSE06 single point in our DFT code, 4 runs (180 atoms): 952 to 1,019 s each on 16 vCPUs (AMD EPYC)."]}